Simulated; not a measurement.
{"step": "SiH3CH3* → CH3* + SiH3*", "covered_by": "CO*, 6 in the cell, or 6.2 a nm²", "face": "CsCl-type RuSi(110)", "about": "Part of a network of reactions for the thermal atomic layer deposition of RuSi on itself. The slab was cut from the crystal at rev-vdW-DF2's lattice (a = 2.931 Å), and is 6.3 Å thick, with its lowest 50% of atoms held and Ru and Si outermost. In rev-vdW-DF2 it had the lowest surface energy of 8 endings of 5 low-index faces that aren't polar, each in its smallest cell, at chemical potentials midway between those of the film's equilibria with its two neighbouring solids. In rev-vdW-DF2's tests of this slab with Cl, CO and an adatom, a finer k-mesh than the energies' moved an energy of adsorption by up to 0.03 eV (1.5%), a wider cell (where the site was the same) by 0.02 eV (1.1%), and more held layers by 0.04 eV (2.2%), where the percentages are of those energies' mean size. The film is taken to be this form of the crystal, though it may grow in another, or be amorphous.", "method": "Plane-wave PAW DFT in our DFT code. rev-vdW-DF2 made the structures and vibrations, from starts that learned potentials proposed, and r²SCAN+rVV10, optB88-vdW and RPBE are single points on those structures. optB88-vdW is close kin to rev-vdW-DF2, so their agreement shows little. RPBE has no dispersion, so it binds large fragments too weakly, to the slab and to each other. A star marks what is adsorbed. Energies are electronic, with no zero-point energy unless they say so. PET-MAD ran with D3 dispersion. The slab is Ru32Si32, with its lowest 32 atoms held, in a cell of 0.97 nm² by 22.5 Å, with a dipole correction. Its k-mesh is 2×2 shifted for structures and 3×3 for energies, which are extrapolated from a Gaussian smearing of 0.2 eV. Each energy had a search for lower electronic states. rev-vdW-DF2's also tested for a magnet, and the other methods have spin only where it found one. In a bond or a structure the slab's atoms are marked (s) and the layer's (l), and z is from the slab's highest atom under the layer alone. Atoms count as bonded within 1.22 times the sum of their covalent radii plus 0.1 Å, and hollows of different stacking aren't told apart. Wavenumbers are with the slab held still, so by the reduced mass the stretch of a bond to one of its atoms is too low, by up to about half where that atom is much the lighter. The layer is held still too, so the stretch of a heavy atom's bond to one of its light atoms can be several times too low. The layer's copies are spectators, and whatever the equation names is added to them. Every structure has that same count, which stay whole on the slab but are arranged anew, and its energy is taken against the layer alone, as its own search arranged it, which needn't be the lowest way. What is added can squeeze the spectators into the rest of a small cell, which can cost more than on a wide face at this coverage. Only a metal atom that is added, bare or in a complex, may bond to spectators, and not if one of its ligands is their like. Any other bond to one counts as another species, and so as another step. Whether such a layer would form, or last at a process's temperature, isn't tested here. Each reactant and product is at its lowest found, in a cell of its own with the whole layer. But SiH3CH3* was sought by landing the free molecule, so a lower form may lie behind a barrier. A path may pass through such a form, and the values still count from the given one.", "the_layer_alone_in_rev-vdW-DF2": {"copies_by_their_bonds": {"C to 1 Ru": 6}}, "search": "The learned potential PET-MAD began 18 scans and 40 guesses with the bonds half made, tried tops in 112 further arrangements of the spectators, and refined the lowest. DFT tried 3 of its lowest paths, and a lower one may exist. Moves between sites, of the spectators too, are taken to be faster than the step.", "known_errors": ["Against 15 barriers of small molecules on Ru, Rh, Ir and NiAl, derived from measurements (three are those of functionals that match molecular beams, one of them RPBE), the mean absolute error was 0.41 eV (46% of the mean size) in rev-vdW-DF2, 0.50 (55%) in r²SCAN+rVV10, 0.35 (39%) in optB88-vdW and 0.16 (18%) in RPBE. On average rev-vdW-DF2 put the 7 from the gas 0.56 eV (77%) too low, the 5 splittings on the surface 0.29 eV (31%) too low and the 3 recombinations 0.28 eV (22%) too high. In rev-vdW-DF2, 29 differences between them of over 0.2 eV (0.87 on average) were 58% off, and 86% had the right sign. So rev-vdW-DF2 missed our pass mark (0.2 eV and 25%, with differences under 50% off and 85% right in sign). RPBE met it. Trends between faces are barely tested. No measured case had a halogen, a precursor or a large ligand, or was on Mo or a silicide.", "That check is of clean faces. Among spectators only two values were checked, water's binding among O on Ru and CO's barrier to burning among O on Rh (with 0.44 of a layer, against the measured 0.5), and the mean absolute error was 0.18 eV (20% of the mean size) in rev-vdW-DF2, 0.33 (37%) in r²SCAN+rVV10, 0.18 (21%) in optB88-vdW and 0.27 (30%) in RPBE. These are too few for a pass.", "A lower arrangement may exist. A fragment that is no step's reactant has seldom had such a start.", "Of 161 random states and tops on covered faces, a search twice as long from another seed found one lower by over 0.1 eV for 29 (18%), by 1.12 eV at most, and only a higher one for 25. It found one for 1 of the 2 that had none.", "In 14 random cases with no spin in the narrower cells, VASP's r²SCAN+rVV10 gave the saddles' heights over their two ends within 0.008 eV of this program's on average (1.0% of their mean size), and 0.04 eV at worst."], "outcome": "The top is a saddle that was converged on DFT's forces, with a negative curvature along its mode. DFT relaxations from its two sides gave the structures before and after it. Those could stop at 0.05 eV/Å, so either may be a shelf and no true minimum.", "top_above_the_reactants_eV": {"covered": {"rev-vdW-DF2": 1.54, "r²SCAN+rVV10": 1.55, "optB88-vdW": 1.52, "RPBE": 1.68, "range": "0.16 eV, 10% of their mean size (0.03 eV without RPBE)"}, "clean": {"rev-vdW-DF2": 1.39, "r²SCAN+rVV10": 1.45, "optB88-vdW": 1.36, "RPBE": 1.49}}, "top_above_the_free_molecule_eV": {"covered": {"rev-vdW-DF2": 0.47, "r²SCAN+rVV10": 0.25, "optB88-vdW": 0.6, "RPBE": 1.77, "range": "1.52 eV, 197% of their mean size (0.35 eV without RPBE)", "signs": "agree"}, "clean": {"rev-vdW-DF2": -0.26, "r²SCAN+rVV10": -0.41, "optB88-vdW": -0.11, "RPBE": 0.6}}, "top_above_the_products_eV": {"covered": {"rev-vdW-DF2": 1.35, "r²SCAN+rVV10": 1.42, "optB88-vdW": 1.52, "RPBE": 1.35, "range": "0.17 eV, 12% of their mean size (0.17 eV without RPBE)"}, "clean": {"rev-vdW-DF2": 0.7, "r²SCAN+rVV10": 0.64, "optB88-vdW": 0.72, "RPBE": 0.71}}, "reaction_energy_eV": {"covered": {"rev-vdW-DF2": 0.2, "r²SCAN+rVV10": 0.13, "optB88-vdW": 0.0, "RPBE": 0.33, "range": "0.33 eV, 200% of their mean size (0.20 eV without RPBE)", "signs": "too near zero to tell"}, "clean": {"rev-vdW-DF2": 0.69, "r²SCAN+rVV10": 0.81, "optB88-vdW": 0.63, "RPBE": 0.78}}, "rise_of_the_top_from_the_clean_face_eV": {"rev-vdW-DF2": 0.73, "r²SCAN+rVV10": 0.66, "optB88-vdW": 0.71, "RPBE": 1.16, "range": "0.50 eV, 61% of their mean size (0.07 eV without RPBE)", "signs": "agree"}, "entrance": "PET-MAD pressed the molecule through the layer onto the slab and lifted it off in several ways, and DFT relaxed only the highest point of the lowest one or two, with the height of its centre held and springs that keep its bonds from stretching far, which can raise it. A point whose layer then moved by over 0.8 Å is passed over, so the easiest way in may be lower. It lay 4.8 Å from the slab, and at -0.20 eV against the free molecule in rev-vdW-DF2. So no clear barrier over the gas was seen, but the potential may hide one further in.", "rates": {"about": "By transition-state theory, at kT/h over the highest in free energy of the top and the two sides, with no tunnelling, diffusion or count of equivalent paths. Where two fragments meet, a constant is per site, and is to be multiplied by both coverages. The adsorbate's atoms vibrate harmonically on a rigid slab, with imaginary modes and those under 50 cm⁻¹ raised to that, which understates the entropy of what is loosely bound. They leave out the layer's own vibrations and the entropy of its arrangements.", "°C": [200, 300, 400], "forward": {"rev-vdW-DF2_zero_point_change_to_the_top_eV": -0.04, "rev-vdW-DF2_prefactor_over_the_top_at_300_°C_per_s": "1.5e+12", "log10_rate_constant_per_s": {"rev-vdW-DF2": [-3.8, -1.0, 1.0], "r²SCAN+rVV10": [-3.9, -1.0, 0.9], "optB88-vdW": [-3.6, -0.8, 1.1], "RPBE": [-5.3, -2.2, 0.0], "range": [1.7, 1.4, 1.1], "range_without_RPBE": [0.3, 0.2, 0.2]}}, "backward": {"rev-vdW-DF2_zero_point_change_to_the_top_eV": -0.03, "rev-vdW-DF2_prefactor_over_the_top_at_300_°C_per_s": "1.1e+12", "log10_rate_constant_per_s": {"rev-vdW-DF2": [-2.0, 0.4, 2.2], "r²SCAN+rVV10": [-2.7, -0.2, 1.7], "optB88-vdW": [-3.8, -1.1, 0.9], "RPBE": [-2.0, 0.4, 2.2], "range": [1.8, 1.5, 1.3], "range_without_RPBE": [1.8, 1.5, 1.3]}}, "from_the_gas": {"about": "Of an ideal gas that is trapped at every collision, and then either leaves or takes this step, on 15 sites a nm². It assumes a free way to where the path begins, which may be a ready hole in the layer, so the real chance may be orders of magnitude lower.", "collisions_per_site_and_s_at_10_Pa": [12000.0, 11000.0, 10000.0], "log10_chance_per_collision_if_the_way_in_is_free": {"rev-vdW-DF2": [-9.6, -8.6, -8.0], "r²SCAN+rVV10": [-7.3, -6.8, -6.4], "optB88-vdW": [-11.0, -9.8, -8.9], "RPBE": [-23.4, -20.1, -17.7], "range": [16.1, 13.3, 11.3], "range_without_RPBE": [3.7, 3.0, 2.5]}}}, "in_rev-vdW-DF2": {"apart": {"SiH3CH3*": "Si to 2 Ru and 1 Si; H to 1 Ru (×2)", "CH3*": "C to 1 Si", "SiH3*": "Si to 2 Ru; H to 1 Ru"}, "along_the_path": {"before": {"eV_against_the_top_on_the_structures_mesh": -1.48, "parting_C1–Si5_Å": 1.88, "bonded": "Si to 2 Ru and 1 Si; H to 1 Ru (×2)"}, "top": {"eV_against_the_top_on_the_structures_mesh": 0.0, "parting_C1–Si5_Å": 2.27, "bonded": "C to 1 Si; Si to 2 Ru and 2 Si; H to 1 Ru (×2)"}, "after": {"eV_against_the_top_on_the_structures_mesh": -0.98, "parting_C1–Si5_Å": 3.24, "bonded": "C to 1 Si; Si to 2 Ru and 1 Si; H to 1 Ru (×2)"}}, "at_the_top": {"bonds_to_the_slab_Å": {"C1–Si(s)": [2.08], "Si5–Ru(s)": [2.33, 2.35], "Si5–Si(s)": [2.55, 2.87], "H6–Ru(s)": [1.7], "H8–Ru(s)": [1.72]}, "own_bonds_Å": {"C1–H2": 1.1, "C1–H3": 1.11, "C1–H4": 1.1, "C1–Si5": 2.27, "Si5–H6": 1.73, "Si5–H7": 1.49, "Si5–H8": 1.73}, "bader_charge_e": -0.09, "bader_charges_e": {"C1": -0.78, "H2": 0.06, "H3": 0.05, "H4": 0.1, "Si5": 1.85, "H6": -0.36, "H7": -0.6, "H8": -0.38}, "work_function_eV": {"the_layer_alone": 5.67, "with_it": 4.91}, "wavenumbers_cm-1": "178i 122 175 226 246 341 380 407 446 579 630 702 730 1021 1081 1223 1370 1397 1646 1695 2177 2914 2984 3005", "to_the_nearest_spectators_Å": ["H4–C(l) 2.42", "H6–C(l) 2.62", "H8–C(l) 2.66"], "structure_Å": "C1 0.00 0.00 2.80; H2 -0.70 -0.72 3.26; H3 0.04 0.94 3.37; H4 0.99 -0.43 3.00; Si5 -1.73 1.06 1.77; H6 -2.50 -0.48 1.59; H7 -2.30 1.46 3.08; H8 -1.02 2.62 1.52; Si(s) 0.33 -0.04 0.74; Si(s) -3.45 2.30 -0.16; Ru(s) -2.64 -0.07 -0.06; Ru(s) -0.70 2.09 -0.08; C(l) 3.12 -0.39 1.85; C(l) -4.17 -2.48 1.87; C(l) 0.91 4.43 1.85"}}, "doubts": ["Some of these results are doubtful; see the notes after them."], "notes_on_the_results": {"doubts": ["On PET-MAD 7 of 56 starts of SiH3CH3* broke up, so it may split where it reaches the slab, as most of those starts put it in a ready hole in the layer. Its state is only the lowest that stayed whole.", "On PET-MAD 20 of 40 starts of SiH3CH3* on the clean face broke up, so it may split as it lands. Its state is only the lowest that stayed whole.", "CH3*, with the layer, moves an atom of the slab by about 0.98 Å, so it doesn't simply lie on the face as that was cut.", "The top, with the layer, moves an atom of the slab by about 0.97 Å, so it doesn't simply lie on the face as that was cut."]}, "run_times": ["a search for a fragment's layers with the learned potential PET-MAD (92 atoms): 1,372 s on 16 vCPUs (AMD EPYC).", "anneals by molecular dynamics, and relaxations with a learned potential, and not DFT (76 atoms): 104 s on one shared H100.", "relaxations with a learned potential, and not DFT (76 atoms): 1 s on one shared H100.", "rev-vdW-DF2 relaxation of a slab in our DFT code, 5 runs (76 atoms): 76 to 370 s each on 16 vCPUs (AMD EPYC, Intel Xeon).", "rev-vdW-DF2 single point on a slab in our DFT code, with a search for lower electronic states, 3 runs (76 to 84 atoms): 23 to 305 s each on 16 vCPUs (AMD EPYC, Intel Xeon).", "a search for a fragment's poses with the learned potential PET-MAD (72 atoms): 350 s on 16 vCPUs (AMD EPYC).", "a search for a step's saddles with the learned potential PET-MAD, 2 runs (72 to 84 atoms): 1,031 to 1,212 s each on 16 vCPUs (AMD EPYC).", "a search for a fragment's poses among spectators with the learned potential PET-MAD (84 atoms): 474 s on 16 vCPUs (Intel Xeon).", "rev-vdW-DF2 search for a saddle and its ends in our DFT code, with the learned potential PET-MAD choosing the steps (84 atoms): 2,154 s on 16 vCPUs (Intel Xeon).", "r²SCAN+rVV10 single point on a slab in our DFT code, with a search for lower electronic states, 2 runs (76 to 84 atoms): 113 to 157 s each on 16 vCPUs (AMD EPYC, Intel Xeon).", "optB88-vdW single point on a slab in our DFT code, with a search for lower electronic states, 2 runs (76 to 84 atoms): 42 to 44 s each on 16 vCPUs (AMD EPYC, Intel Xeon).", "RPBE single point on a slab in our DFT code, with a search for lower electronic states, 2 runs (76 to 84 atoms): 30 to 32 s each on 16 vCPUs (AMD EPYC, Intel Xeon).", "rev-vdW-DF2 force constants of an adsorbate by finite differences in our DFT code, 2 runs (84 atoms): 256 to 302 s each on 16 vCPUs (AMD EPYC)."]}